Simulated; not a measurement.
{"formula": "Si3N4", "space_group": "P6_3/m", "property": "point defect", "of": {"defect": "interstitial H"}, "method": {"name": "r²SCAN supercell at one k-point, searched from several starting structures in PBEsol, corrected for its size, and set against HSE06's band edges, with the energies of the states that are stable or nearly so from a larger supercell of 168 atoms", "program": "VASP 6.6.1, with our DFT code for the band edges and the permittivity, and pydefect 0.10.1 for the correction", "known_error": "Hydrogen's levels were 0.07 eV from measured ones on average in eight semiconductors, though in wide gaps it came out deep where a shallow state is also seen; formation energies were 0.5 eV off for Schottky and Frenkel pairs, nearly all in halides, and a like calculation of neutral oxygen vacancies was 0.8 eV off; those tests had no larger supercell."}, "notes": ["Charges from +1 to −1 were calculated, in a supercell of 84 atoms whose images lie 9.6 Å apart. There, at one mean-value k-point, away from Γ, VASP relaxed eleven defect structures with PBEsol, and then, with r²SCAN, the best at each charge that the defect held. A relaxation stops, often at its first step in the second functional, once it is predicted to gain under 4 meV more in the first or 8 meV in the second, and that gain is counted. One that runs out of steps may have up to 50 meV left. The size correction (after Kumagai and Oba) uses a static permittivity of 7.7.", "Only its likeliest places were calculated, so a lower one may have been missed. Only the nearest neighbours are listed, so longer bonds may be left out. HSE06 often makes so wide a gap too narrow, by a few tenths of an eV or, in the widest, by over 2 eV, so levels may lie further from one edge or both than is given, and one just inside the true gap may be missed. The edges' error also passes into the formation energies of charged states, and of those with a shallow or localised carrier.", "The remaining notes are on the crystal's structure and ground state.", "The gap in r²SCAN is typically 20 to 30% too narrow, by our tests."], "values": {"host_band_gap_eV": 5.77, "stable_charges": [1, -1], "transition_levels": [{"charges": "+1/-1", "above_valence_band_eV": 3.35, "below_conduction_band_eV": 2.42}], "formation_energy_with_fermi_level_at_valence_band_top_eV": {"+1": -0.67, "-1": 6.04}, "formation_energy_with_fermi_level_in_mid_gap_eV": 2.21, "growth_for_these_energies": {"favours_the_defect": "most", "chemical_potentials_from_elements_at_0_K_eV": {"H": -0.71}, "in_equilibrium_with": ["H₂ gas at 1000 K and 1 bar"]}}, "structure": {"cell": {"a": 7.606, "c": 2.906}, "sites": [["Si", "6h", 0.1755, 0.4061, 0.25], ["N", "2c", "1/3", "2/3", 0.25], ["N", "6h", 0.3303, 0.2991, 0.25]], "relaxed_in": "r²SCAN", "starting_structure": "a measured one from the Crystallography Open Database"}, "ground_state": {"method": "r²SCAN", "program": "our DFT code", "energy_above_hull_meV_per_atom": 0, "magnetic_order": "none"}, "notes_on_the_results": {"notes": ["Aligned by the mean electrostatic potential, HSE06's valence-band top lies 0.68 eV below r²SCAN's, and its conduction-band bottom 0.11 eV above r²SCAN's, whose gap is 4.98 eV with the supercell's settings. Unless it is said below, a deep level stays put while those edges move, so its depth changes by that edge's shift.", "With r²SCAN, VASP also relaxed the states that are stable or nearly so in a larger supercell, of 168 atoms whose images lie 13.2 Å apart, and corrected them likewise. That changed their energies by 0.00 eV at +1, 0.00 eV at 0 and −0.01 eV at −1. The results include those changes, while the structures and any other state's energy are the first cell's. Counting from the valence-band top, the first cell alone gave (+1/−1) at 3.36 eV.", "The level (+1/−1) takes more than one electron at once (negative U), and there the charge 0 lies 1.30 eV higher.", "At a charge of +1, it has 1 N at 1.10 Å. At a charge of −1, it has 2 Si at 1.60 Å.", "With the Fermi level at the valence-band top, the formation energy is 3.99 eV at a charge of 0. By these runs that charge is never stable.", "H₂ is taken as no richer than at 1000 K and 1 bar, and all else is at 0 K. With the Fermi level less than 0.67 eV above the valence-band top its energy is below zero, so it would form until it had pushed the Fermi level back."]}, "run_times": {"this_property": ["Our DFT code, r²SCAN single point (14 atoms, 72 k-points): 5 s on 4 vCPUs (AMD EPYC).", "Our DFT code, HSE06 single point with band energies (14 atoms, 63 k-points, bands at 6 k-points): 34 s on 16 vCPUs (AMD EPYC).", "Our DFT code, r²SCAN single point with band energies (14 atoms, 160 k-points, bands at 4 k-points): 6 s on 4 vCPUs (AMD EPYC).", "Our DFT code, r²SCAN DFPT Γ-point phonons, permittivity and Born charges with their ground state (14 atoms, 72 k-points, 72-point k-mesh for the density and further k-points of its own for the field's response): 18 s on 16 vCPUs (AMD EPYC).", "pydefect, finite-size charge corrections, 13 runs: 2 to 3 s each on 4 vCPUs (Intel Xeon), summing to 27 s.", "Its runs, timed or not, include those on the perfect crystal, and any on an element, but not those behind its hull of competing phases."]}}